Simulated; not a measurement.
{"formula": "Ti6FeAl2", "space_group": "P-62m", "property": "relaxed structure and formation energy", "method": {"name": "r²SCAN", "program": "dft", "known_error": "On magnetic metals in our tests, it missed measured formation enthalpies by 0.08 eV per atom and volumes by 2% on average. Its competing phases and elements may have used any of our builds. Put on one zero, their energies agreed within 0.13 meV per atom in nine of ten, but about one magnetic run in fifty ended in another state."}, "notes": ["A learned potential took the relaxation's first steps, and DFT finished it. No distortion of lower symmetry was looked for, except any that an order of spins or orbitals brings, so the crystal may be unstable against one.", "The hull is built from a list of measured and predicted phases of these elements, in the same method. Most of those were relaxed by a learned potential and then loosely by DFT, which in a few left the potential's cell as it was.", "In our tests the cohesive energies of 22 transition metals missed by 0.4 eV per atom on average, and a compound carries its elements' errors in proportion.", "The states at the Fermi level are averaged over about 0.1 eV.", "A label such as Ti1 counts that element's sites, in the structure's order.", "The formation energy is relative to ω-Ti (lower in r²SCAN than its usual form), ferromagnetic bcc Fe and fcc Al.", "Our list of phases has no other structure of this formula, so none was compared.", "r²SCAN puts the magnetic metals Cr, Fe and Co too low in energy beside many of their compounds, so one that has been made can seem unstable, most of all where that element is among its competing phases. In our tests, the formation energies of CoSb, Co₂P, Zr₂Co, HfCo₂, FeGe, FeSi and Cr₃Si lay about 0.1 to 0.2 eV per atom above measured ones, but those of Pt's alloys with Cr or Fe (CrPt₃, FePt, FePt₃ and Fe₃Pt) lay about as far below."], "caution": "Some of these results are doubtful; see the notes after them.", "values": {"formation_energy_eV_per_atom": -0.238, "energy_above_hull_meV_per_atom": 60, "cohesive_energy_eV_per_atom": 4.68, "band_gap_eV": 0.0, "states_at_fermi_level_per_eV_per_atom": 0.99, "unenhanced_sommerfeld_coefficient_mJ_per_K2_per_mol_of_atoms": 2.34, "density_g_per_cm3": 4.55, "volume_Å3_per_atom": 16.11, "magnetic_order": "antiferromagnetic", "kind_of_order_is_decided_in_this_method": false, "net_moment_μB_per_formula_unit": 0.0, "dimensions_of_bonding": 3, "is_polar": false, "nearest_neighbours_Å": {"Ti–Fe": 2.41, "Ti–Al": 2.76}, "neighbours": {"Ti1": "4 Al at 2.76 Å, 1 Fe at 2.88 Å and 8 Ti (4 at 2.95, 2 at 3.02 and 2 at 3.08 Å)", "Ti2": "2 Fe at 2.41 Å (78° apart), 2 Al at 2.83 Å and 10 Ti at 2.95 to 3.25 Å", "Fe": "9 Ti (6 at 2.41 and 3 at 2.88 Å)", "Al": "9 Ti (6 at 2.76 and 3 at 2.83 Å) and 2 Al at 3.02 Å"}, "shortest_distances_of_other_pairs_Å": {"Fe–Fe": 3.02}, "lowest_mixture_of_other_formulas": [{"formula": "Ti3Al", "space_group": "P6_3/mmc", "share_of_atoms": 0.691, "formation_energy_eV_per_atom": -0.296, "structure_is_from": "the Materials Project"}, {"formula": "TiFe", "space_group": "Pm-3m", "share_of_atoms": 0.173, "formation_energy_eV_per_atom": -0.228, "structure_is_from": "the Materials Project"}, {"formula": "Ti5Fe2Al4", "space_group": "Pbam", "share_of_atoms": 0.136, "formation_energy_eV_per_atom": -0.394, "structure_is_from": "our own calculations"}], "energy_above_that_mixture_meV_per_atom": 60}, "structure": {"cell": {"a": 7.442, "c": 3.023}, "sites": [["Ti", "3f", 0.3867, 0, 0], ["Ti", "3g", 0.7476, 0, 0.5], ["Fe", "1a", 0, 0, 0], ["Al", "2d", "1/3", "2/3", 0.5]], "relaxed_in": "r²SCAN", "before_relaxation": {"source": "a calculated one from the Alexandria database", "space_group": "P-62m", "cell": {"a": 7.45, "c": 3.031}, "sites": [["Ti", "3f", 0.3864, 0, 0], ["Ti", "3g", 0.7456, 0, 0.5], ["Fe", "1a", 0, 0, 0], ["Al", "2d", "1/3", "2/3", 0.5]]}}, "notes_on_the_results": {"notes": ["The relaxed crystal is itself among the listed phases, one built by analogy with a form of Hf₆FeAl₂.", "The magnetic order is undecided, since the lowest states are too close to rank with confidence. DFT often gives a metal weak moments that the real one lacks, so this one's may not be real.", "In its magnetic order, a distortion strains the crystal by up to 0.4% and shifts atoms by up to 0.04 Å, which is averaged out in the structure that is given."]}, "run_times": {"relaxation_and_ground_state": ["The learned potential PET-OMat, first guess at the structure, which DFT may not use (9 atoms): 14 s on 4 vCPUs (AMD EPYC).", "r²SCAN single point, 11 runs (9 atoms): from 12 s (351 k-points, light settings) to 43 s (72 k-points, spin-polarised) on 4 vCPUs, summing to 3.9 min.", "r²SCAN single point, 10 runs: from 23 s (18 atoms, 175 k-points, spin-polarised, light settings) to 5.8 min (36 atoms, 192 k-points, spin-polarised, light settings) on 16 vCPUs (AMD EPYC), summing to 15 min.", "r²SCAN relaxation, 8 runs (spin-polarised): from 24 s (9 atoms, 300 k-points, 5 steps) to 8.3 min (36 atoms, 192 k-points, 6 steps) on 16 vCPUs (AMD EPYC), summing to 14 min.", "r²SCAN relaxation (9 atoms, 300 k-points, 5 steps): 16 s on 4 vCPUs (AMD EPYC).", "r²SCAN single point, 2 runs (spin-polarised, light settings): 61 s (18 atoms, 189 k-points) and 4.7 min (36 atoms, 108 k-points) on 16 vCPUs (AMD EPYC).", "r²SCAN single point, 4 runs (9 atoms, spin-polarised, light settings): from 62 s (350 k-points) to 1.9 min (648 k-points) on 4 vCPUs, summing to 5.6 min.", "r²SCAN single point with band energies (18 atoms, 320 k-points, bands at 153 k-points, spin-polarised): 1.7 min on 16 vCPUs (AMD EPYC).", "Together these used 10 vCPU-hours."]}}